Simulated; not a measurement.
{"series": "dissociative adsorption, as the site changes (reaction: GeCl₄(g) → GeCl₃* + Cl*; crystal: Si; face: (110); cover of the other sites: H)", "what_changes": "the site", "about": "These values are gathered from the members' own records, and the series may have further members that aren't given here. A pair of members is compared in the methods that have both. The methods disagree on it if two put it in opposite orders, each by more than any stated margin, and it's otherwise too close to tell if one is within that margin. Signs are counted likewise. A percentage is null where the mean size is within the margin. Agreement between methods doesn't show that they're right.", "quantities": [{"quantity": "the barrier from the lowest earlier minimum on the surface to the saddle, in eV", "methods_and_checks": [{"for": ["at two bonded surface atoms (bare Si and bare Si)"], "about": "Plane-wave PAW DFT on slabs in the DFT code, with no zero-point terms. A learned potential proposed the structures, r²SCAN+rVV10 converged them, and any other method is a single point on those. This sort of step missed our check against measurements. Against 3 measured activation energies of hydrides' and HCl's sticking on Si(001) and Ge(001), with zero-point terms added and the lowest of our mechanisms for each, r²SCAN+rVV10 was off by 0.33 eV on average (98% of their mean size), and too low in each. On the same structures the error was 0.26 eV (77%) in HSE06-D3(BJ), 0.21 eV (62%) in rev-vdW-DF2, 0.19 eV (57%) in RPBE. An apparent activation energy of sticking is only a rough measure of the saddle's energy from the gas. RPBE has no dispersion term, so can put a state that dispersion binds, as it does a large adsorbed molecule, far too high. The methods' agreement is therefore also counted without it. A value “on a cluster” is a hybrid's on the slab, corrected to the named method on a cluster that is cut from it, and so isn't independent of that hybrid's."}, {"for": ["at two top atoms that face each other across a trough (bare Si and bare Si)"], "about": "Plane-wave PAW DFT on slabs in the DFT code, with no zero-point terms. A learned potential proposed the structures, r²SCAN+rVV10 converged them, and any other method is a single point on those. This sort of step missed our check against measurements. Against 3 measured activation energies of hydrides' and HCl's sticking on Si(001) and Ge(001), with zero-point terms added and the lowest of our mechanisms for each, r²SCAN+rVV10 was off by 0.33 eV on average (98% of their mean size), and too low in each. On the same structures the error was 0.26 eV (77%) in HSE06-D3(BJ), 0.21 eV (62%) in rev-vdW-DF2, 0.19 eV (57%) in RPBE. An apparent activation energy of sticking is only a rough measure of the saddle's energy from the gas. RPBE has no dispersion term, so can put a state that dispersion binds, as it does a large adsorbed molecule, far too high. The methods' agreement is therefore also counted without it."}], "members": [{"member": "at two bonded surface atoms (bare Si and bare Si)", "r²SCAN+rVV10": 0.09, "CCSD(T) on a cluster": 0.23, "HSE06-D3(BJ)": 0.14, "rev-vdW-DF2": 0.05, "RPBE": 0.24, "ωB97M-V on a cluster": 0.18}, {"member": "at two top atoms that face each other across a trough (bare Si and bare Si)", "r²SCAN+rVV10": 0.03, "HSE06-D3(BJ)": 0.09, "rev-vdW-DF2": -0.09, "RPBE": 0.04}], "agreement": {"margin": 0.03, "all methods but CCSD(T) on a cluster and RPBE and ωB97M-V on a cluster": {"on_each_member's_sign": {"agree": 1, "disagree": 1}, "on_each_pair's_order": {"agree": 1, "disagree": 0}}, "all methods": {"on_each_member's_sign": {"agree": 1, "disagree": 1}, "on_each_pair's_order": {"agree": 1, "disagree": 0}}, "HSE06-D3(BJ) against r²SCAN+rVV10": {"on_each_member's_sign": {"agree": 1, "disagree": 0, "too_close_to_tell": 1}, "on_each_pair's_order": {"agree": 1, "disagree": 0}, "mean_difference": 0.055, "mean_absolute_difference_as_percent_of_the_mean_size": 91.7, "mean_absolute_difference_in_changes_between_members_as_percent_of_their_mean_size": 16.7}, "rev-vdW-DF2 against r²SCAN+rVV10": {"on_each_member's_sign": {"agree": 1, "disagree": 0, "too_close_to_tell": 1}, "on_each_pair's_order": {"agree": 1, "disagree": 0}, "mean_difference": -0.08, "mean_absolute_difference_as_percent_of_the_mean_size": 133.3, "mean_absolute_difference_in_changes_between_members_as_percent_of_their_mean_size": 133.3}, "RPBE against r²SCAN+rVV10": {"on_each_member's_sign": {"agree": 1, "disagree": 0, "too_close_to_tell": 1}, "on_each_pair's_order": {"agree": 1, "disagree": 0}, "mean_difference": 0.08, "mean_absolute_difference_as_percent_of_the_mean_size": 133.3, "mean_absolute_difference_in_changes_between_members_as_percent_of_their_mean_size": 233.3}}}, {"quantity": "the largest rise on the whole way from the reactants to the products, any desorption included, in eV", "methods_and_checks": [{"for": ["at two bonded surface atoms (bare Si and bare Si)"], "about": "Plane-wave PAW DFT on slabs in the DFT code, with no zero-point terms. A learned potential proposed the structures, r²SCAN+rVV10 converged them, and any other method is a single point on those. This sort of step missed our check against measurements. Against 3 measured activation energies of hydrides' and HCl's sticking on Si(001) and Ge(001), with zero-point terms added and the lowest of our mechanisms for each, r²SCAN+rVV10 was off by 0.33 eV on average (98% of their mean size), and too low in each. On the same structures the error was 0.26 eV (77%) in HSE06-D3(BJ), 0.21 eV (62%) in rev-vdW-DF2, 0.19 eV (57%) in RPBE. An apparent activation energy of sticking is only a rough measure of the saddle's energy from the gas. RPBE has no dispersion term, so can put a state that dispersion binds, as it does a large adsorbed molecule, far too high. The methods' agreement is therefore also counted without it. A value “on a cluster” is a hybrid's on the slab, corrected to the named method on a cluster that is cut from it, and so isn't independent of that hybrid's."}, {"for": ["at two top atoms that face each other across a trough (bare Si and bare Si)"], "about": "Plane-wave PAW DFT on slabs in the DFT code, with no zero-point terms. A learned potential proposed the structures, r²SCAN+rVV10 converged them, and any other method is a single point on those. This sort of step missed our check against measurements. Against 3 measured activation energies of hydrides' and HCl's sticking on Si(001) and Ge(001), with zero-point terms added and the lowest of our mechanisms for each, r²SCAN+rVV10 was off by 0.33 eV on average (98% of their mean size), and too low in each. On the same structures the error was 0.26 eV (77%) in HSE06-D3(BJ), 0.21 eV (62%) in rev-vdW-DF2, 0.19 eV (57%) in RPBE. An apparent activation energy of sticking is only a rough measure of the saddle's energy from the gas. RPBE has no dispersion term, so can put a state that dispersion binds, as it does a large adsorbed molecule, far too high. The methods' agreement is therefore also counted without it."}], "members": [{"member": "at two bonded surface atoms (bare Si and bare Si)", "r²SCAN+rVV10": 0.09, "CCSD(T) on a cluster": 0.23, "HSE06-D3(BJ)": 0.14, "rev-vdW-DF2": 0.05, "RPBE": 0.47, "ωB97M-V on a cluster": 0.18}, {"member": "at two top atoms that face each other across a trough (bare Si and bare Si)", "r²SCAN+rVV10": 0.03, "HSE06-D3(BJ)": 0.09, "rev-vdW-DF2": 0.0, "RPBE": 0.25}], "agreement": {"margin": 0.03, "all methods but CCSD(T) on a cluster and RPBE and ωB97M-V on a cluster": {"on_each_member's_sign": {"agree": 1, "disagree": 0, "too_close_to_tell": 1}, "on_each_pair's_order": {"agree": 1, "disagree": 0}}, "all methods": {"on_each_member's_sign": {"agree": 1, "disagree": 0, "too_close_to_tell": 1}, "on_each_pair's_order": {"agree": 1, "disagree": 0}}, "HSE06-D3(BJ) against r²SCAN+rVV10": {"on_each_member's_sign": {"agree": 1, "disagree": 0, "too_close_to_tell": 1}, "on_each_pair's_order": {"agree": 1, "disagree": 0}, "mean_difference": 0.055, "mean_absolute_difference_as_percent_of_the_mean_size": 91.7, "mean_absolute_difference_in_changes_between_members_as_percent_of_their_mean_size": 16.7}, "rev-vdW-DF2 against r²SCAN+rVV10": {"on_each_member's_sign": {"agree": 1, "disagree": 0, "too_close_to_tell": 1}, "on_each_pair's_order": {"agree": 1, "disagree": 0}, "mean_difference": -0.035, "mean_absolute_difference_as_percent_of_the_mean_size": 58.3, "mean_absolute_difference_in_changes_between_members_as_percent_of_their_mean_size": 16.7}, "RPBE against r²SCAN+rVV10": {"on_each_member's_sign": {"agree": 1, "disagree": 0, "too_close_to_tell": 1}, "on_each_pair's_order": {"agree": 1, "disagree": 0}, "mean_difference": 0.3, "mean_absolute_difference_as_percent_of_the_mean_size": 500.0, "mean_absolute_difference_in_changes_between_members_as_percent_of_their_mean_size": 266.7}}}, {"quantity": "the saddle's energy from the gas, in eV", "methods_and_checks": [{"for": ["at two bonded surface atoms (bare Si and bare Si)"], "about": "Plane-wave PAW DFT on slabs in the DFT code, with no zero-point terms. A learned potential proposed the structures, r²SCAN+rVV10 converged them, and any other method is a single point on those. This sort of step missed our check against measurements. Against 3 measured activation energies of hydrides' and HCl's sticking on Si(001) and Ge(001), with zero-point terms added and the lowest of our mechanisms for each, r²SCAN+rVV10 was off by 0.33 eV on average (98% of their mean size), and too low in each. On the same structures the error was 0.26 eV (77%) in HSE06-D3(BJ), 0.21 eV (62%) in rev-vdW-DF2, 0.19 eV (57%) in RPBE. An apparent activation energy of sticking is only a rough measure of the saddle's energy from the gas. RPBE has no dispersion term, so can put a state that dispersion binds, as it does a large adsorbed molecule, far too high. The methods' agreement is therefore also counted without it. A value “on a cluster” is a hybrid's on the slab, corrected to the named method on a cluster that is cut from it, and so isn't independent of that hybrid's."}, {"for": ["at two top atoms that face each other across a trough (bare Si and bare Si)"], "about": "Plane-wave PAW DFT on slabs in the DFT code, with no zero-point terms. A learned potential proposed the structures, r²SCAN+rVV10 converged them, and any other method is a single point on those. This sort of step missed our check against measurements. Against 3 measured activation energies of hydrides' and HCl's sticking on Si(001) and Ge(001), with zero-point terms added and the lowest of our mechanisms for each, r²SCAN+rVV10 was off by 0.33 eV on average (98% of their mean size), and too low in each. On the same structures the error was 0.26 eV (77%) in HSE06-D3(BJ), 0.21 eV (62%) in rev-vdW-DF2, 0.19 eV (57%) in RPBE. An apparent activation energy of sticking is only a rough measure of the saddle's energy from the gas. RPBE has no dispersion term, so can put a state that dispersion binds, as it does a large adsorbed molecule, far too high. The methods' agreement is therefore also counted without it."}], "members": [{"member": "at two bonded surface atoms (bare Si and bare Si)", "r²SCAN+rVV10": -0.29, "CCSD(T) on a cluster": -0.23, "HSE06-D3(BJ)": -0.41, "rev-vdW-DF2": -0.33, "RPBE": 0.47, "ωB97M-V on a cluster": -0.33}, {"member": "at two top atoms that face each other across a trough (bare Si and bare Si)", "r²SCAN+rVV10": -0.33, "HSE06-D3(BJ)": -0.43, "rev-vdW-DF2": -0.47, "RPBE": 0.25}], "agreement": {"margin": 0.03, "all methods but CCSD(T) on a cluster and RPBE and ωB97M-V on a cluster": {"on_each_member's_sign": {"agree": 2, "disagree": 0}, "on_each_pair's_order": {"agree": 0, "disagree": 0, "too_close_to_tell": 1}}, "all methods": {"on_each_member's_sign": {"agree": 0, "disagree": 2}, "on_each_pair's_order": {"agree": 0, "disagree": 0, "too_close_to_tell": 1}}, "HSE06-D3(BJ) against r²SCAN+rVV10": {"on_each_member's_sign": {"agree": 2, "disagree": 0}, "on_each_pair's_order": {"agree": 0, "disagree": 0, "too_close_to_tell": 1}, "mean_difference": -0.11, "mean_absolute_difference_as_percent_of_the_mean_size": 35.5, "mean_absolute_difference_in_changes_between_members_as_percent_of_their_mean_size": 50.0}, "rev-vdW-DF2 against r²SCAN+rVV10": {"on_each_member's_sign": {"agree": 2, "disagree": 0}, "on_each_pair's_order": {"agree": 1, "disagree": 0}, "mean_difference": -0.09, "mean_absolute_difference_as_percent_of_the_mean_size": 29.0, "mean_absolute_difference_in_changes_between_members_as_percent_of_their_mean_size": 250.0}, "RPBE against r²SCAN+rVV10": {"on_each_member's_sign": {"agree": 0, "disagree": 2}, "on_each_pair's_order": {"agree": 1, "disagree": 0}, "mean_difference": 0.67, "mean_absolute_difference_as_percent_of_the_mean_size": 216.1, "mean_absolute_difference_in_changes_between_members_as_percent_of_their_mean_size": 450.0}}}, {"quantity": "the adsorption energy, in eV", "methods_and_checks": [{"for": ["at two bonded surface atoms (bare Si and bare Si)"], "about": "Plane-wave PAW DFT on slabs in the DFT code, with no zero-point terms. A learned potential proposed the structures, r²SCAN+rVV10 converged them, and any other method is a single point on those. This sort of step missed our check against measurements. Against 3 measured activation energies of hydrides' and HCl's sticking on Si(001) and Ge(001), with zero-point terms added and the lowest of our mechanisms for each, r²SCAN+rVV10 was off by 0.33 eV on average (98% of their mean size), and too low in each. On the same structures the error was 0.26 eV (77%) in HSE06-D3(BJ), 0.21 eV (62%) in rev-vdW-DF2, 0.19 eV (57%) in RPBE. An apparent activation energy of sticking is only a rough measure of the saddle's energy from the gas. RPBE has no dispersion term, so can put a state that dispersion binds, as it does a large adsorbed molecule, far too high. The methods' agreement is therefore also counted without it. A value “on a cluster” is a hybrid's on the slab, corrected to the named method on a cluster that is cut from it, and so isn't independent of that hybrid's."}, {"for": ["at two top atoms that face each other across a trough (bare Si and bare Si)"], "about": "Plane-wave PAW DFT on slabs in the DFT code, with no zero-point terms. A learned potential proposed the structures, r²SCAN+rVV10 converged them, and any other method is a single point on those. This sort of step missed our check against measurements. Against 3 measured activation energies of hydrides' and HCl's sticking on Si(001) and Ge(001), with zero-point terms added and the lowest of our mechanisms for each, r²SCAN+rVV10 was off by 0.33 eV on average (98% of their mean size), and too low in each. On the same structures the error was 0.26 eV (77%) in HSE06-D3(BJ), 0.21 eV (62%) in rev-vdW-DF2, 0.19 eV (57%) in RPBE. An apparent activation energy of sticking is only a rough measure of the saddle's energy from the gas. RPBE has no dispersion term, so can put a state that dispersion binds, as it does a large adsorbed molecule, far too high. The methods' agreement is therefore also counted without it."}], "members": [{"member": "at two bonded surface atoms (bare Si and bare Si)", "r²SCAN+rVV10": -0.38, "CCSD(T) on a cluster": -0.46, "HSE06-D3(BJ)": -0.55, "rev-vdW-DF2": -0.39, "RPBE": 0.23, "ωB97M-V on a cluster": -0.51}, {"member": "at two top atoms that face each other across a trough (bare Si and bare Si)", "r²SCAN+rVV10": -0.35, "HSE06-D3(BJ)": -0.51, "rev-vdW-DF2": -0.37, "RPBE": 0.21}], "agreement": {"margin": 0.03, "all methods but CCSD(T) on a cluster and RPBE and ωB97M-V on a cluster": {"on_each_member's_sign": {"agree": 2, "disagree": 0}, "on_each_pair's_order": {"agree": 0, "disagree": 0, "too_close_to_tell": 1}}, "all methods": {"on_each_member's_sign": {"agree": 0, "disagree": 2}, "on_each_pair's_order": {"agree": 0, "disagree": 0, "too_close_to_tell": 1}}, "HSE06-D3(BJ) against r²SCAN+rVV10": {"on_each_member's_sign": {"agree": 2, "disagree": 0}, "on_each_pair's_order": {"agree": 0, "disagree": 0, "too_close_to_tell": 1}, "mean_difference": -0.165, "mean_absolute_difference_as_percent_of_the_mean_size": 45.2, "mean_absolute_difference_in_changes_between_members_as_percent_of_their_mean_size": 33.3}, "rev-vdW-DF2 against r²SCAN+rVV10": {"on_each_member's_sign": {"agree": 2, "disagree": 0}, "on_each_pair's_order": {"agree": 0, "disagree": 0, "too_close_to_tell": 1}, "mean_difference": -0.015, "mean_absolute_difference_as_percent_of_the_mean_size": 4.1, "mean_absolute_difference_in_changes_between_members_as_percent_of_their_mean_size": 33.3}, "RPBE against r²SCAN+rVV10": {"on_each_member's_sign": {"agree": 0, "disagree": 2}, "on_each_pair's_order": {"agree": 0, "disagree": 0, "too_close_to_tell": 1}, "mean_difference": 0.585, "mean_absolute_difference_as_percent_of_the_mean_size": 160.3, "mean_absolute_difference_in_changes_between_members_as_percent_of_their_mean_size": 166.7}}}, {"quantity": "the reaction energy, in eV", "methods_and_checks": [{"for": ["at two bonded surface atoms (bare Si and bare Si)"], "about": "Plane-wave PAW DFT on slabs in the DFT code, with no zero-point terms. A learned potential proposed the structures, r²SCAN+rVV10 converged them, and any other method is a single point on those. This sort of step missed our check against measurements. Against 3 measured activation energies of hydrides' and HCl's sticking on Si(001) and Ge(001), with zero-point terms added and the lowest of our mechanisms for each, r²SCAN+rVV10 was off by 0.33 eV on average (98% of their mean size), and too low in each. On the same structures the error was 0.26 eV (77%) in HSE06-D3(BJ), 0.21 eV (62%) in rev-vdW-DF2, 0.19 eV (57%) in RPBE. An apparent activation energy of sticking is only a rough measure of the saddle's energy from the gas. RPBE has no dispersion term, so can put a state that dispersion binds, as it does a large adsorbed molecule, far too high. The methods' agreement is therefore also counted without it. A value “on a cluster” is a hybrid's on the slab, corrected to the named method on a cluster that is cut from it, and so isn't independent of that hybrid's."}, {"for": ["at two top atoms that face each other across a trough (bare Si and bare Si)"], "about": "Plane-wave PAW DFT on slabs in the DFT code, with no zero-point terms. A learned potential proposed the structures, r²SCAN+rVV10 converged them, and any other method is a single point on those. This sort of step missed our check against measurements. Against 3 measured activation energies of hydrides' and HCl's sticking on Si(001) and Ge(001), with zero-point terms added and the lowest of our mechanisms for each, r²SCAN+rVV10 was off by 0.33 eV on average (98% of their mean size), and too low in each. On the same structures the error was 0.26 eV (77%) in HSE06-D3(BJ), 0.21 eV (62%) in rev-vdW-DF2, 0.19 eV (57%) in RPBE. An apparent activation energy of sticking is only a rough measure of the saddle's energy from the gas. RPBE has no dispersion term, so can put a state that dispersion binds, as it does a large adsorbed molecule, far too high. The methods' agreement is therefore also counted without it."}], "members": [{"member": "at two bonded surface atoms (bare Si and bare Si)", "r²SCAN+rVV10": -2.99, "CCSD(T) on a cluster": -3.06, "HSE06-D3(BJ)": -3.16, "rev-vdW-DF2": -2.83, "RPBE": -1.75, "ωB97M-V on a cluster": -3.11}, {"member": "at two top atoms that face each other across a trough (bare Si and bare Si)", "r²SCAN+rVV10": -2.94, "HSE06-D3(BJ)": -3.16, "rev-vdW-DF2": -2.99, "RPBE": -1.93}], "agreement": {"margin": 0.03, "all methods but CCSD(T) on a cluster and RPBE and ωB97M-V on a cluster": {"on_each_member's_sign": {"agree": 2, "disagree": 0}, "on_each_pair's_order": {"agree": 0, "disagree": 1}}, "all methods": {"on_each_member's_sign": {"agree": 2, "disagree": 0}, "on_each_pair's_order": {"agree": 0, "disagree": 1}}, "HSE06-D3(BJ) against r²SCAN+rVV10": {"on_each_member's_sign": {"agree": 2, "disagree": 0}, "on_each_pair's_order": {"agree": 0, "disagree": 0, "too_close_to_tell": 1}, "mean_difference": -0.195, "mean_absolute_difference_as_percent_of_the_mean_size": 6.6, "mean_absolute_difference_in_changes_between_members_as_percent_of_their_mean_size": 100.0}, "rev-vdW-DF2 against r²SCAN+rVV10": {"on_each_member's_sign": {"agree": 2, "disagree": 0}, "on_each_pair's_order": {"agree": 0, "disagree": 1}, "mean_difference": 0.055, "mean_absolute_difference_as_percent_of_the_mean_size": 3.5, "mean_absolute_difference_in_changes_between_members_as_percent_of_their_mean_size": 420.0}, "RPBE against r²SCAN+rVV10": {"on_each_member's_sign": {"agree": 2, "disagree": 0}, "on_each_pair's_order": {"agree": 0, "disagree": 1}, "mean_difference": 1.12, "mean_absolute_difference_as_percent_of_the_mean_size": 37.9, "mean_absolute_difference_in_changes_between_members_as_percent_of_their_mean_size": 460.0}}}]}